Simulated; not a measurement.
{"formula": "Zr2TeSe3", "space_group": "Cc", "property": "refractive index and optical absorption", "method": {"name": "r²SCAN+rVV10 by independent particles, moved to HSE06's gap, without excitons, local fields, phonons or spin–orbit coupling", "program": "dft", "known_error": "In our tests on 54 crystals with direct gaps over 1.2 eV, it missed the refractive index measured below the gap by 3% on average, while Abbe numbers were about a quarter too high, and absorption near the edge was often only half the measured."}, "notes": ["The remaining notes are on the crystal's structure and ground state.", "The ground state's two gaps alone don't show whether spin–orbit coupling has inverted the bands.", "With spin–orbit coupling a gap in r²SCAN+rVV10 is usually too narrow, unless the bands are inverted, so it needn't be nearer the real one than the gap without."], "caution": "Some of these results are doubtful; see the notes after them.", "values": {"refractive_index_at_long_wavelengths": 3.45, "electronic_permittivity": 11.9, "refractive_index_at_589_nm": 3.7, "refractive_index_at_589_nm_by_polarisation": {"along c": 3.67, "along b": 4.21, "perpendicular to the bc plane": 3.55}, "birefringence_at_long_wavelengths": 0.823, "birefringence_at_589_nm": 0.666, "abbe_number": null, "onset_of_direct_absorption_at_1_per_μm_eV": 1.31, "onset_above_band_gap_eV": 0.78, "onset_of_direct_absorption_at_10_per_μm_eV": 1.47, "direct_absorption_at_589_nm_per_μm": 61, "efficiency_of_an_ideal_solar_cell_0.5_μm_thick_by_direct_absorption_percent": 8.7}, "structure": {"cell": {"a": 13.845, "b": 7.687, "c": 6.658, "beta": 108.36}, "sites": [["Zr", "4a", 0, 0.1217, 0], ["Zr", "4a", 0.0037, 0.3712, 0.4974], ["Te", "4a", 0.3609, 0.126, 0.2396], ["Se", "4a", 0.1169, 0.3764, 0.2369], ["Se", "4a", 0.1176, 0.1267, 0.7458], ["Se", "4a", 0.3824, 0.3759, 0.7543]], "relaxed_in": "r²SCAN+rVV10", "starting_structure": "a calculated one from the Open Quantum Materials Database"}, "ground_state": {"method": "r²SCAN+rVV10", "program": "dft", "energy_above_hull_meV_per_atom": 17, "magnetic_order": "none"}, "notes_on_the_results": {"notes": ["Every transition is moved up by 0.28 eV, which makes the least direct gap 0.53 eV, as in HSE06. That is also its band gap.", "The transition across r²SCAN+rVV10's least direct gap, at Γ, is forbidden or nearly so: its Kane energy 2|p|²/m is under 0.01 eV. The first transition at that point whose mean Kane energy is 1 eV or more lies 0.81 eV higher.", "Direct absorption that is under 1 per μm, but can still matter in a thick piece, begins at the least direct gap of 0.53 eV.", "Some polarisation reaches 1 per μm at 1.31 eV, and at 1.51 eV all of them do, a spread of 0.20 eV. The first polarisation lies at 4° from c and the last perpendicular to the bc plane, 85° apart.", "Up to 8 eV, the mean ε₂, smoothed by 0.1 eV, has peaks of 20 at 2.1 eV and 11 at 5.1 eV.", "Light of 589 nm lies above the direct gap, so the index there is the real part of a complex one, which we haven't tested and which can change fast with the wavelength. The mean index doesn't rise from 656 nm to 486, where it is 4.73 and 2.16, so it has no Abbe number.", "Sunlight (AM1.5G) offers 65.8 mA/cm² above the band gap of 0.53 eV, of which a film 500 nm thick on a mirror, with no reflection at its front, absorbs 37.4. With only the radiative loss of a perfect absorber with that gap, a film's efficiency would be 8.7%. That is as uncertain as the absorption near the edge.", "The shift exceeds the gap that it corrects, so the strength of the absorption near the edge is uncertain. Local fields would lower the index and the absorption most for light polarised perpendicular to its layers. In our tests on four layered semiconductors, that index less the one within the layers was 0.2 to 0.6 too high, so a large birefringence may be half the real one, and a small one many times too small or of the wrong sign. If p, d or f levels of Te form a band edge, spin–orbit coupling mixes them, which can brighten a weak or forbidden transition, though not one that parity forbids, and can shrink the spread between polarisations.", "Spin–orbit coupling, which is left out, narrows the least direct gap by 0.21 eV, and may move the onsets by as much. A solar cell's efficiency could be far from this one.", "Spin–orbit coupling may invert these bands, which would make this spectrum's edge false.", "The onsets share the error of HSE06's gap. In our tests on 27 semiconductors to which it gave under 1 eV, HSE06 missed the measured gap by 0.2 eV on average.", "The remaining notes are on the crystal's structure and ground state.", "Another structure of this formula, one from Alexandria in space group C2/m, lies 10 meV per atom below the crystal.", "In r²SCAN+rVV10, a gap as narrow as this crystal's is often half the real one, or less."]}, "run_times": {"this_property": ["HSE06 single point with band energies, 2 runs (12 atoms, 48 k-points): 42 s (bands at 2 k-points) and 48 s (bands at 5 k-points) on 16 vCPUs (AMD EPYC).", "r²SCAN+rVV10 single point with independent-particle optics (12 atoms, 120 k-points, 60-point k-mesh for the optics, 168 bands, k·p interpolation between the k-points): 38 s on 16 vCPUs (AMD EPYC).", "r²SCAN+rVV10 single point with independent-particle optics (12 atoms, 120 k-points, 1 k-point for the optics, 36 empty bands): 25 s on 16 vCPUs (AMD EPYC).", "Together these used 41 vCPU-minutes."]}}